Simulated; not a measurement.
{"fragment": "CH3CH2CH", "formula": "C3H6", "face": "Ir(211)", "about": "Part of a network of reactions for the thermal atomic layer deposition of Ir on itself. The slab was cut from the crystal at rev-vdW-DF2's lattice (a = 3.859 Å), and is 8.5 Å thick, with its lowest 50% of atoms held. It has (111) terraces three atoms wide, between (100) steps. In rev-vdW-DF2's tests of this slab with Cl, CO and an adatom, a finer k-mesh than the energies' moved an energy of adsorption by up to 0.008 eV (0.4%), a wider cell (where the site was the same) by 0.009 eV (0.5%), and more held layers by 0.02 eV (1.2%), where the percentages are of those energies' mean size.", "method": "Plane-wave PAW DFT. rev-vdW-DF2 made the structures and vibrations, from starts that learned potentials proposed, and r²SCAN+rVV10, optB88-vdW and RPBE are single points on those structures. optB88-vdW is close kin to rev-vdW-DF2, so their agreement shows little, and RPBE has no dispersion, so it binds large fragments too weakly. A star marks what is adsorbed. Each fragment is alone in its cell on a clean face, where a film that grows is crowded and rough. Energies are electronic, with no zero-point energy unless they say so. The slab is Ir72, with its lowest 36 atoms held, in a cell of 1.09 nm² by 27.5 Å, with a dipole correction. Its k-mesh is 2×2 shifted for structures and 3×3 shifted for energies, which are extrapolated from a Gaussian smearing of 0.2 eV. Each energy had a search for lower electronic states. rev-vdW-DF2's also tested for a magnet, and the other methods have spin only where it found one. Free molecules and solids were relaxed in rev-vdW-DF2 too, in cells and meshes of their own, and each method has one cutoff for them and the slab. Atoms count as bonded within 1.22 times the sum of their covalent radii plus 0.1 Å, and hollows of different stacking aren't told apart. Wavenumbers are with the slab held still, so by the reduced mass the stretch of a bond to one of its atoms is too low, by up to about half where that atom is much the lighter.", "search": "The learned potential PET-MAD relaxed 112 starts, which were made by docking it at random sites. It then tried 64 changes to the lowest. Another learned potential relaxed 144 more starts. DFT relaxed 5 of the proposed structures.", "known_errors": ["Against 9 binding energies of H, O and small molecules on Ru, Rh and Ir, derived from measurements, the mean absolute error was 0.33 eV (29% of the mean size) in rev-vdW-DF2, 0.49 (43%) in r²SCAN+rVV10, 0.33 (29%) in optB88-vdW and 0.29 (25%) in RPBE. In rev-vdW-DF2, all of them were too strong. RPBE's error is mostly that of NH₃ and two alkanes, which it binds too weakly or not at all. In rev-vdW-DF2, 7 differences between them of over 0.2 eV (0.61 on average) were 25% off, and 100% had the right sign. So rev-vdW-DF2 missed our pass mark (0.2 eV and 25%, with differences under 50% off and 85% right in sign). Trends between faces are barely tested. No measured case had a halogen, a precursor or a large ligand, or was on Mo or a compound.", "A random 75 early fragments were searched again, about three times as hard and from another seed. In rev-vdW-DF2 that found a state over 0.1 eV lower (3% of a mean formation energy) in 6 of them, by at most 0.8 eV. The larger ones among them had had about 50 to 65 starts on PET-MAD, where later ones have 112."], "first_starts_that_became_something_else_on_PET-MAD": {"CH3CH2C* + H*": 9, "CH3CCH* + 2 H*": 1}, "formation_energy_eV": {"reaction": "3 CH4(g) → CH3CH2CH* + 3 H2(g)", "rev-vdW-DF2": 1.07, "r²SCAN+rVV10": 1.15, "optB88-vdW": 1.05, "RPBE": 2.03, "range": "0.98 eV, 74% of their mean size (0.10 eV without RPBE)", "signs": "agree"}, "in_rev-vdW-DF2": {"bonded": "C to 2 Ir", "bonds_to_the_slab_Å": {"C1–Ir(s)": [2.07, 2.08]}, "own_bonds_Å": {"C1–H2": 1.11, "C1–C3": 1.51, "C3–H4": 1.11, "C3–H5": 1.1, "C3–C6": 1.53, "C6–H7": 1.1, "C6–H8": 1.1, "C6–H9": 1.1}, "bader_charge_e": -0.16, "bader_charges_e": {"C1": -0.29, "H2": 0.04, "C3": 0.06, "H4": 0.01, "H5": 0.01, "C6": 0.03, "H7": 0.0, "H8": -0.0, "H9": -0.01}, "work_function_eV": {"clean": 5.53, "with_it": 5.19}, "d_band_centre_of_the_bonded_atoms_when_clean_eV": -1.9, "largest_move_of_a_slab_atom_Å": 0.08, "wavenumbers_cm-1": "55 79 106 200 230 276 407 540 710 762 883 975 1014 1043 1175 1233 1279 1349 1404 1435 1442 2889 2897 2930 2934 2998 3007", "poses_and_their_eV_above_it_on_the_structures_mesh": [["C to 2 Ir", 0.0], ["C to 2 Ir", 0.02]], "structure_Å": "C1 0.00 0.00 1.59; H2 -0.50 -0.66 2.33; C3 0.86 1.06 2.25; H4 0.22 1.61 2.97; H5 1.21 1.79 1.51; C6 2.06 0.46 2.99; H7 2.75 -0.02 2.28; H8 2.61 1.25 3.52; H9 1.75 -0.30 3.72; Ir(s) 0.74 -1.19 0.06; Ir(s) -1.32 0.49 0.07"}, "run_times": ["a search for a fragment's poses with the learned potential PET-MAD (81 atoms): 615 s on 16 vCPUs (Intel Xeon).", "relaxations with a learned potential, and not DFT (81 atoms): 24 s on one shared H100.", "rev-vdW-DF2 relaxation of a slab, 6 runs (72 to 81 atoms): 37 to 896 s each on 16 vCPUs (AMD EPYC, Intel Xeon).", "rev-vdW-DF2 single point on a slab, with a search for lower electronic states, 3 runs (72 to 81 atoms): 43 to 546 s each on 16 vCPUs (AMD EPYC).", "r²SCAN+rVV10 single point on a slab, with a search for lower electronic states, 2 runs (72 to 81 atoms): 191 to 302 s each on 16 vCPUs (AMD EPYC).", "optB88-vdW single point on a slab, with a search for lower electronic states, 2 runs (72 to 81 atoms): 60 to 76 s each on 16 vCPUs (AMD EPYC).", "RPBE single point on a slab, with a search for lower electronic states, 2 runs (72 to 81 atoms): 53 to 129 s each on 16 vCPUs (AMD EPYC, Intel Xeon).", "rev-vdW-DF2 force constants of an adsorbate by finite differences in the DFT code, 2 runs (81 atoms): 1,271 to 1,930 s each on 16 vCPUs (Intel Xeon)."]}